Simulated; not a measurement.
{"material": "amorphous Nb₀.₇Ga₀.₃O₂.₂ on 4H-SiC", "family": "amorphous insulators on GaN and silicon carbide", "design": {"channel": "4H-SiC", "host": "Nb", "guest": "Ga", "share": 0.3, "nitrogen": 0}, "what": "one cell of amorphous Nb₀.₇Ga₀.₃O₂.₂", "formula": "Ga9Nb21O66", "method": "Quenched from the melt with the learned potential PET-MAD, which also gave the vibrations, and relaxed with its cell in r²SCAN (our DFT code). The gap with vibrations is from one snapshot, so its difference from the gap at rest is noisy. A gap is at Γ. It passes over one filled level for every 20 anions, and up to as many empty ones that are spread over fewer than ten atoms. Our DFT code is version 0.2.0, and VASP is version 6.6.1, in our patched build r10. PET-MAD gives forces in two ways, as the gradient of its energy and by a quicker direct prediction, which needn't agree with it. This cell was quenched with the gradient, and the glasses in the method's own check against measurements with the direct forces. The optical permittivity is from r²SCAN in VASP.", "check_against_measurements": {"summary": "Barriers for holes were compared with 18 photoemission values from three groups, mostly of simple oxides on GaN. A change of insulator within one group's values was 0.63 eV off, against 1.03 eV for predicting no change, but among the metal oxides alone it was hardly better than predicting no change. Barriers for electrons failed the same check (1.6 eV off, no better than no change), and oxynitrides, the interface's own dipole and the other properties are unchecked.", "properties": {"barrier for holes": {"bar": "missed, with an error in a change of 0.63 eV, where 0.5 was allowed and predicting no change gives 1.03", "least_change_taken_as_resolved": "0.65 eV"}}, "failed": {"barrier for electrons": "an error in a change of 1.63 eV, against a bar of 0.50 and 1.60 for predicting no change"}}, "known_limit": "Against 12 measured cases on GaN and SiC, ten of this method's conduction edges were within about 0.8 eV, as often high as low. MgO's was about 3 eV too low, and that of an oxide of Al and Ti 1.5 eV too high. So a change in the barrier for electrons between insulators was no better than predicting none.", "caveats": ["By our own rule, a cell is partly crystallised if its cations' strongest Bragg peak is over half a perfect crystal's. Glassy ones have 0.15 to 0.4 of it, and some lie between.", "The hybrid's gaps of these glasses can miss those of real films by about 2 eV either way. Silica's is 9.9 eV against a measured 8.9 (Afanas'ev and Stesmans, 2000), and MgO's barriers on GaN are 2.3 eV for holes and 0.1 for electrons, against a measured 1.2 and 2.8 (Supardan and colleagues, 2019)."], "quench_ps": 13.8, "partly_crystallised": false, "density_g_cm3": 3.973, "optical_permittivity_zz": 3.782, "gap_ev": {"r2scan": 3.642, "hse06": 4.706, "dielectric_dependent_pbe0": 5.607, "dielectric_dependent_pbe0_with_vibrations": 5.357}, "cations": {"Ga": {"anions_around": 4.222, "median_bond_angstrom": 1.851}, "Nb": {"anions_around": 5.048, "median_bond_angstrom": 1.899}}, "largest_force_left_ev_angstrom": 0.038, "structure_from_learned_potential": {"lattice_angstrom": [[11.537, 0.0, 0.0], [0.0, 11.537, 0.0], [0.0, 0.0, 11.537]], "sites_fractional": [["Nb", 0.4203, 0.2046, 0.3366], ["O", 0.1205, 0.2864, 0.8456], ["Nb", 0.9251, 0.6307, 0.808], ["O", 0.341, 0.8608, 0.4321], ["O", 0.6191, 0.6454, 0.9947], ["O", 0.7452, 0.5968, 0.4447], ["Nb", 0.4579, 0.889, 0.3298], ["Ga", 0.4776, 0.5893, 0.6425], ["Nb", 0.2253, 0.0358, 0.1591], ["Nb", 0.8144, 0.647, 0.3118], ["Nb", 0.9338, 0.816, 0.5365], ["Nb", 0.2996, 0.8116, 0.9438], ["Nb", 0.0814, 0.5624, 0.365], ["O", 0.8042, 0.0456, 0.3616], ["O", 0.6223, 0.9213, 0.1934], ["O", 0.0204, 0.8466, 0.6637], ["O", 0.904, 0.2464, 0.5669], ["O", 0.9637, 0.4642, 0.5026], ["Ga", 0.2169, 0.5285, 0.7649], ["O", 0.7219, 0.9855, 0.7257], ["O", 0.9315, 0.5452, 0.2715], ["O", 0.0164, 0.1943, 0.3632], ["O", 0.7378, 0.0145, 0.9831], ["O", 0.4775, 0.5087, 0.1306], ["O", 0.0661, 0.5698, 0.7484], ["O", 0.2707, 0.8658, 0.6435], ["Nb", 0.3034, 0.7389, 0.5471], ["O", 0.4625, 0.7102, 0.5419], ["O", 0.243, 0.7121, 0.0596], ["Nb", 0.534, 0.3493, 0.092], ["O", 0.6249, 0.4099, 0.9579], ["O", 0.816, 0.5142, 0.8343], ["O", 0.8918, 0.096, 0.1649], ["O", 0.2801, 0.3899, 0.7097], ["O", 0.7319, 0.421, 0.6255], ["Nb", 0.5766, 0.9346, 0.0327], ["O", 0.5879, 0.5884, 0.7551], ["O", 0.6716, 0.1507, 0.5624], ["O", 0.4843, 0.7407, 0.2728], ["O", 0.6023, 0.9048, 0.4319], ["Nb", 0.8019, 0.1511, 0.0484], ["O", 0.6789, 0.2356, 0.1001], ["O", 0.4932, 0.9862, 0.6284], ["O", 0.9669, 0.6913, 0.4297], ["Ga", 0.8292, 0.5287, 0.5623], ["O", 0.8729, 0.6586, 0.646], ["O", 0.1678, 0.8216, 0.8549], ["Ga", 0.1874, 0.2054, 0.7295], ["O", 0.3889, 0.9488, 0.8493], ["O", 0.9988, 0.9415, 0.4421], ["Nb", 0.1429, 0.5777, 0.0451], ["O", 0.1402, 0.2542, 0.5859], ["O", 0.1463, 0.5905, 0.2232], ["O", 0.9087, 0.2585, 0.9836], ["O", 0.416, 0.2898, 0.0274], ["O", 0.3984, 0.2435, 0.4925], ["O", 0.494, 0.0686, 0.3396], ["Nb", 0.4116, 0.3297, 0.6384], ["O", 0.0998, 0.4118, 0.079], ["O", 0.1438, 0.1619, 0.0694], ["O", 0.789, 0.881, 0.5429], ["O", 0.011, 0.6227, 0.9732], ["Nb", 0.3483, 0.998, 0.7111], ["O", 0.863, 0.7703, 0.8527], ["Nb", 0.0709, 0.2797, 0.9962], ["Nb", 0.0302, 0.3078, 0.4876], ["O", 0.1327, 0.4111, 0.387], ["O", 0.248, 0.9578, 0.0236], ["Ga", 0.7179, 0.9201, 0.3202], ["O", 0.313, 0.6192, 0.6736], ["O", 0.7471, 0.2735, 0.7932], ["Ga", 0.0652, 0.9338, 0.7949], ["O", 0.4699, 0.8055, 0.0554], ["Ga", 0.7633, 0.2615, 0.6318], ["Ga", 0.5651, 0.7114, 0.8614], ["O", 0.6344, 0.8537, 0.8848], ["O", 0.4948, 0.0585, 0.0265], ["Nb", 0.6768, 0.4178, 0.8078], ["O", 0.193, 0.6536, 0.4596], ["O", 0.6859, 0.6239, 0.2107], ["O", 0.3489, 0.9461, 0.222], ["O", 0.0902, 0.9847, 0.229], ["O", 0.1734, 0.0452, 0.7456], ["O", 0.2866, 0.1686, 0.255], ["Nb", 0.544, 0.6547, 0.1344], ["O", 0.2336, 0.5259, 0.9229], ["O", 0.9404, 0.9968, 0.8624], ["O", 0.8258, 0.8089, 0.2931], ["Nb", 0.961, 0.0492, 0.3239], ["Nb", 0.6541, 0.9935, 0.5855], ["Ga", 0.7988, 0.9197, 0.8538], ["O", 0.5138, 0.3097, 0.2574], ["O", 0.5326, 0.3433, 0.7421], ["O", 0.3468, 0.1696, 0.7088], ["O", 0.4582, 0.459, 0.5563], ["O", 0.4052, 0.7229, 0.8565]]}, "structure_after_r2scan": {"lattice_angstrom": [[11.253, 0.182, 0.038], [0.182, 11.432, -0.166], [0.038, -0.166, 11.813]], "sites_fractional": [["Nb", 0.4155, 0.2087, 0.3309], ["O", 0.1211, 0.2875, 0.8497], ["Nb", 0.9306, 0.6356, 0.8072], ["O", 0.3389, 0.8579, 0.4395], ["O", 0.6291, 0.6483, 0.9947], ["O", 0.7446, 0.603, 0.4472], ["Nb", 0.4517, 0.8889, 0.3338], ["Ga", 0.491, 0.5805, 0.6398], ["Nb", 0.2174, 0.0366, 0.162], ["Nb", 0.8148, 0.6455, 0.3153], ["Nb", 0.9368, 0.8142, 0.5398], ["Nb", 0.2949, 0.8135, 0.9464], ["Nb", 0.0897, 0.557, 0.3612], ["O", 0.798, 0.0473, 0.3685], ["O", 0.6254, 0.9154, 0.1888], ["O", 0.017, 0.8588, 0.6658], ["O", 0.8964, 0.2455, 0.545], ["O", 0.9682, 0.4644, 0.5036], ["Ga", 0.23, 0.5302, 0.7675], ["O", 0.7209, 0.9884, 0.7231], ["O", 0.9346, 0.5375, 0.2756], ["O", 0.025, 0.1832, 0.3623], ["O", 0.7272, 0.0165, 0.9849], ["O", 0.475, 0.5165, 0.1208], ["O", 0.0763, 0.5756, 0.7478], ["O", 0.2725, 0.8577, 0.649], ["Nb", 0.3113, 0.7314, 0.5473], ["O", 0.4744, 0.6999, 0.54], ["O", 0.2344, 0.7193, 0.0602], ["Nb", 0.5301, 0.3517, 0.0859], ["O", 0.6286, 0.4057, 0.955], ["O", 0.8229, 0.5186, 0.8316], ["O", 0.8824, 0.0891, 0.1724], ["O", 0.2853, 0.3842, 0.7107], ["O", 0.7305, 0.4293, 0.6244], ["Nb", 0.57, 0.9376, 0.0372], ["O", 0.593, 0.5852, 0.7586], ["O", 0.6568, 0.1557, 0.5678], ["O", 0.484, 0.7418, 0.2701], ["O", 0.5981, 0.9083, 0.429], ["Nb", 0.8036, 0.1463, 0.0527], ["O", 0.6758, 0.2352, 0.1007], ["O", 0.4924, 0.9746, 0.6308], ["O", 0.9716, 0.6884, 0.4299], ["Ga", 0.8296, 0.5342, 0.5625], ["O", 0.8777, 0.6633, 0.6464], ["O", 0.161, 0.8302, 0.8588], ["Ga", 0.1922, 0.2148, 0.7284], ["O", 0.389, 0.9463, 0.8523], ["O", 0.9989, 0.9364, 0.444], ["Nb", 0.1451, 0.5791, 0.0436], ["O", 0.1358, 0.2551, 0.589], ["O", 0.1521, 0.5892, 0.2236], ["O", 0.9039, 0.261, 0.9927], ["O", 0.4115, 0.2969, 0.0172], ["O", 0.3971, 0.2415, 0.4868], ["O", 0.492, 0.069, 0.3277], ["Nb", 0.421, 0.3196, 0.6351], ["O", 0.0998, 0.416, 0.0771], ["O", 0.1357, 0.1625, 0.0729], ["O", 0.7857, 0.8772, 0.54], ["O", 0.0124, 0.6241, 0.969], ["Nb", 0.3449, 0.9913, 0.7168], ["O", 0.8674, 0.7795, 0.8501], ["Nb", 0.0689, 0.2821, 0.9965], ["Nb", 0.0327, 0.3062, 0.4832], ["O", 0.138, 0.4011, 0.3798], ["O", 0.2519, 0.9622, 0.0271], ["Ga", 0.7142, 0.9232, 0.3177], ["O", 0.3234, 0.6156, 0.673], ["O", 0.7638, 0.2776, 0.7805], ["Ga", 0.0585, 0.9448, 0.7978], ["O", 0.4652, 0.8066, 0.0564], ["Ga", 0.7593, 0.2668, 0.6221], ["Ga", 0.5667, 0.7102, 0.8653], ["O", 0.6289, 0.8561, 0.8844], ["O", 0.4804, 0.0618, 0.0459], ["Nb", 0.684, 0.4191, 0.8093], ["O", 0.2027, 0.6444, 0.4606], ["O", 0.6891, 0.6186, 0.2111], ["O", 0.3373, 0.943, 0.2309], ["O", 0.0827, 0.975, 0.2245], ["O", 0.1712, 0.0518, 0.7491], ["O", 0.2773, 0.1697, 0.2566], ["Nb", 0.5485, 0.6582, 0.1308], ["O", 0.24, 0.5269, 0.923], ["O", 0.9304, 0.0095, 0.8706], ["O", 0.8275, 0.8074, 0.2941], ["Nb", 0.9591, 0.0418, 0.3285], ["Nb", 0.6517, 0.9948, 0.5863], ["Ga", 0.7892, 0.9259, 0.854], ["O", 0.4996, 0.3139, 0.2465], ["O", 0.5417, 0.3409, 0.7385], ["O", 0.3523, 0.1641, 0.7027], ["O", 0.4661, 0.4484, 0.5563], ["O", 0.4026, 0.7157, 0.8628]]}, "run_times": ["r²SCAN and HSE06 on the channel's crystal in our DFT code (8 atoms): 8 s on 16 vCPUs (Intel Xeon).", "melt and quench of the insulator on the channel with PET-MAD, 10 runs (276 atoms): 643 to 1,804 s each on 16 vCPUs (AMD EPYC, Intel Xeon).", "r²SCAN relaxation of the stack in our DFT code, 10 runs (372 atoms): 258 to 443 s each on 16 vCPUs (AMD EPYC, Intel Xeon).", "melt, quench and vibrations of the glass with PET-MAD, on its energy's gradient, 6 runs (96 atoms): 2,752 to 3,851 s each on 4 vCPUs (AMD EPYC).", "r²SCAN relaxation of the glass in our DFT code, 6 runs (96 atoms): 265 to 511 s each on 16 vCPUs (AMD EPYC, Intel Xeon).", "levels of the glass in our DFT code, once with HSE06 and twice with dielectric-dependent PBE0, 6 runs (96 atoms): 219 to 390 s each on 16 vCPUs (AMD EPYC, Intel Xeon)."]}